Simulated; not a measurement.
{"formula": "W3MoSe4S4", "space_group": "P3m1", "property": "electric field gradients and quadrupole couplings", "method": {"name": "r²SCAN+rVV10", "program": "dft", "known_error": "In our tests on 74 crystals, 83 quadrupole couplings of various elements lay typically 10% from the measured ones, and within 25% four times in five, though small ones can be far off."}, "notes": ["The gradients are for atoms at rest. Vzz is the tensor's principal value of largest size. A coupling is the size of eQVzz/h, for the isotope's tabulated quadrupole moment Q (Stone, IAEA, INDC(NDS)-0833, 2021). A site's number counts its element's sites in the structure's order.", "Spin–orbit coupling is left out, which can move the gradients at and beside W. In our tests it moved some heavy elements' by next to nothing, and Bi's in Bi₂Se₃ by over half.", "We haven't compared a gradient at W1, W2 and W3 with measurement, so the known error doesn't cover it.", "The remaining notes are on the crystal's structure and ground state.", "With spin–orbit coupling a gap in r²SCAN+rVV10 is usually too narrow, so it needn't be nearer the real one than the gap without."], "caution": "The crystal's structure or ground state is in some doubt; see the notes after the results.", "values": {"sites": {"W1": {"Vzz_1e21_V_per_m2": -15.0, "asymmetry": 0.0}, "W2": {"Vzz_1e21_V_per_m2": -19.0, "asymmetry": 0.0}, "W3": {"Vzz_1e21_V_per_m2": -15.0, "asymmetry": 0.0}, "Mo": {"Vzz_1e21_V_per_m2": -8.46, "asymmetry": 0.0, "isotope": "95Mo", "quadrupole_coupling_size_MHz": 4.5, "highest_NQR_line_MHz": 1.35}, "Se1": {"Vzz_1e21_V_per_m2": -7.39, "asymmetry": 0.0}, "Se2": {"Vzz_1e21_V_per_m2": -7.27, "asymmetry": 0.0}, "Se3": {"Vzz_1e21_V_per_m2": -7.29, "asymmetry": 0.0}, "Se4": {"Vzz_1e21_V_per_m2": -7.27, "asymmetry": 0.0}, "S1": {"Vzz_1e21_V_per_m2": -5.78, "asymmetry": 0.0, "Vzz_axis": "along c", "isotope": "33S", "quadrupole_coupling_size_MHz": 9.71, "highest_NQR_line_MHz": 4.85}, "S2": {"Vzz_1e21_V_per_m2": -5.87, "asymmetry": 0.0, "Vzz_axis": "along c", "isotope": "33S", "quadrupole_coupling_size_MHz": 9.85, "highest_NQR_line_MHz": 4.92}, "S3": {"Vzz_1e21_V_per_m2": -5.3, "asymmetry": 0.0, "Vzz_axis": "along c", "isotope": "33S", "quadrupole_coupling_size_MHz": 8.89, "highest_NQR_line_MHz": 4.44}, "S4": {"Vzz_1e21_V_per_m2": -5.26, "asymmetry": 0.0, "Vzz_axis": "along c", "isotope": "33S", "quadrupole_coupling_size_MHz": 8.82, "highest_NQR_line_MHz": 4.41}}}, "structure": {"cell": {"a": 3.234, "c": 25.621}, "sites": [["W", "1a", 0, 0, 0], ["W", "1a", 0, 0, 0.4908], ["W", "1b", "1/3", "2/3", 0.741], ["Mo", "1b", "1/3", "2/3", 0.2495], ["Se", "1a", 0, 0, 0.6751], ["Se", "1a", 0, 0, 0.807], ["Se", "1b", "1/3", "2/3", 0.0659], ["Se", "1b", "1/3", "2/3", 0.934], ["S", "1a", 0, 0, 0.1895], ["S", "1a", 0, 0, 0.3094], ["S", "1b", "1/3", "2/3", 0.4306], ["S", "1b", "1/3", "2/3", 0.551]], "relaxed_in": "r²SCAN+rVV10", "starting_structure": "a calculated one from the Alexandria database"}, "ground_state": {"method": "r²SCAN+rVV10", "program": "dft", "energy_above_hull_meV_per_atom": 29, "magnetic_order": "none"}, "notes_on_the_results": {"notes": ["By Löwdin's projections, S1's p orbital along the axis of Vzz holds 1.55 electrons, and the two across it 1.39 each on average; S2's p orbital along the axis of Vzz holds 1.55 electrons, and the two across it 1.39 each on average; S3's p orbital along the axis of Vzz holds 1.56 electrons, and the two across it 1.40 each on average. These counts move charge from anions to cations, so they compare only between sites with like neighbours, and to about 0.03 electron. In our tests an imbalance of under 0.2 electron followed the gradient poorly.", "The remaining notes are on the crystal's structure and ground state.", "The crystal's relaxation moved far from the starting structure.", "Another structure of this formula, one from the Materials Project in space group P3m1 too but with its atoms arranged differently, lies 15 meV per atom below the crystal.", "At its size, the gap in r²SCAN+rVV10 is typically 20 to 40% too narrow, by our tests, and can be under half the real one."]}, "run_times": {"this_property": ["r²SCAN+rVV10 single point with electric field gradients (12 atoms, 225 k-points): 46 s on 4 vCPUs (AMD EPYC).", "r²SCAN+rVV10 single point (12 atoms, 225 k-points): 38 s on 4 vCPUs (AMD EPYC).", "Together these used 5.6 vCPU-minutes."]}}